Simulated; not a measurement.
{"formula": "MgV5O12", "space_group": "P1", "property": "effective masses", "method": {"name": "r²SCAN+U without spin–orbit coupling or phonons, as the bare bands' conductivity masses, averaged over each edge's carriers at 300 K", "program": "The DFT code and BoltzTraP2 26.3.1"}, "notes": ["A carrier's mass is the harmonic mean over directions.", "The distance to the next band is the least at one k-point, among the states within 0.1 eV of the edge.", "A density-of-states mass is that of one band with both spins which would hold as many carriers.", "The moments are held in their order, which a real crystal may have lost at 300 K. Another order, even of nearly the same energy, can halve or double a heavy mass.", "Values are capped at 50 mₑ. A heavier mass is only rough, and the interpolation's noise can make it far too light.", "These masses can depend strongly on the U, and with the same U two codes differed by a quarter in one of our tests. Real carriers in such a crystal may hop as small polarons, which are left out.", "Coordinates of k are in the reciprocal axes of the conventional cell.", "The remaining notes are on the crystal's structure and ground state.", "In our tests on oxides, the gap in r²SCAN with a U missed measured ones by 0.5 eV on average, and was about as often too wide as too narrow.", "r²SCAN+U can choose the wrong magnetic order, or give one to a crystal that really has none."], "caution": "Some of these results are doubtful; see the notes after them.", "values": {"electron_mass_mₑ": 4.8, "electron_masses_by_direction_mₑ": {"at 28° from a": 3.6, "at 29° from the normal to the ac plane": 5.0, "at 12° from the normal to the ab plane": 6.6}, "electron_density_of_states_mass_mₑ": 2.5, "effective_density_of_conduction_states_at_300_K_per_cm3": 1e+20, "conduction_bottom_at": "zone-boundary point k = (0.5, 0, 0.5)", "distance_to_the_next_conduction_band_of_its_spin_eV": 0.02, "distance_to_the_conduction_bottom_of_the_other_spin_eV": 0.19, "hole_mass_mₑ": 7.6, "hole_masses_by_direction_mₑ": {"along b": 3.6, "at 14° from a": 8.9, "normal to the ab plane": "over 50"}, "hole_density_of_states_mass_mₑ": 5.8, "effective_density_of_valence_states_at_300_K_per_cm3": 3.5e+20, "valence_top_at": "zone-boundary point k = (0, 0, 0.5)", "distance_to_the_next_valence_band_of_its_spin_eV": 0.25, "distance_to_the_valence_top_of_the_other_spin_eV": 2.53}, "structure": {"cell": {"a": 5.759, "b": 6.67, "c": 6.745, "alpha": 84.28, "beta": 74.38, "gamma": 75.24}, "sites": [["Mg", "1a", 0.0014, 0.0008, -0.0016], ["V", "1a", 0.4837, 0.834, 0.169], ["V", "1a", 0.4938, 0.3068, 0.2851], ["V", "1a", 0.5095, 0.7052, 0.6919], ["V", "1a", 0.9874, 0.1233, 0.4794], ["V", "1a", 0.9986, 0.5306, 0.8773], ["O", "1a", 0.0078, 0.3043, 0.9966], ["O", "1a", 0.1411, 0.9598, 0.2598], ["O", "1a", 0.2046, 0.2917, 0.4307], ["O", "1a", 0.3023, 0.5413, 0.7406], ["O", "1a", 0.4031, 0.8795, 0.8806], ["O", "1a", 0.4737, 0.5435, 0.1648], ["O", "1a", 0.5272, 0.8139, 0.4586], ["O", "1a", 0.6074, 0.1016, 0.1224], ["O", "1a", 0.6916, 0.274, 0.4471], ["O", "1a", 0.8069, 0.5593, 0.7058], ["O", "1a", 0.8736, 0.7256, 0.0451], ["O", "1a", 0.9925, 0.9945, 0.7007]], "relaxed_in": "r²SCAN+U (U = 1 eV on V)", "starting_structure": "a calculated one from the Materials Project"}, "ground_state": {"method": "r²SCAN+U", "program": "dft", "energy_above_hull_meV_per_atom": 39, "magnetic_order": "ferromagnetic", "kind_of_order_is_decided_in_this_method": false}, "notes_on_the_results": {"notes": ["Holes, whose edge lies at the zone-boundary point k = (0, 0, 0.5): 3.57 mₑ along b, 8.92 at 14° from a and 310 normal to the ab plane, with a harmonic mean of 7.59. Their density-of-states mass, that of one band with both spins which would hold as many carriers as all their valleys do, is 5.83 mₑ. At the edge's own wavevector, the next band of its spin lies 0.50 eV lower. Among the states within 0.1 eV of the edge, that vertical distance falls to about 0.25 eV. The other spin's edge lies about 2.53 eV lower.", "The gap of these bands, 0.57 eV, is well under HSE06's, 1.70, but HSE06 can overstate the gaps of such compounds, so either may be the nearer.", "The real crystal may be a metal, without these band edges.", "The remaining notes are on the crystal's structure and ground state.", "The magnetic order is undecided, since the lowest states are too close to rank with confidence.", "The gap depends on the order: in r²SCAN+U and on the same k-points, another state, with opposed spins and no net moment, has a gap that is 0.06 eV wider."], "on_the_method": {"known_error": "We have no test on magnets or on bands as narrow as its electrons' and holes', whose masses depend strongly on the functional and the U, and whose real carriers often hop as small polarons."}}, "run_times": {"this_property": ["r²SCAN+U single point with band energies, 5 runs (18 atoms, 192 k-points, spin-polarised): from 1.7 min (bands at 108 k-points) to 2.6 min (bands at 299 k-points) on 16 vCPUs (AMD EPYC), summing to 11 min.", "BoltzTraP2, band interpolation and Boltzmann transport (18 atoms, 8 bands, 473 irreducible k-points): 10 s on 4 vCPUs (AMD EPYC).", "Together these used 2.9 vCPU-hours."]}}